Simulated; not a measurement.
{"formula": "AgPdZr2F11", "space_group": "C2/m", "property": "relaxed structure and formation energy", "method": {"name": "r²SCAN", "program": "dft", "known_error": "On oxides and halides in our tests, it missed measured formation enthalpies by 0.07 eV per atom and volumes by 1% on average. Its competing phases and elements may have used any of our builds. Put on one zero, their energies agreed within 0.13 meV per atom in nine of ten, but about one magnetic run in fifty ended in another state."}, "notes": ["The hull is built from a list of measured and predicted phases of these elements, in the same method. Most of those were relaxed by a learned potential and then loosely by DFT, which in a few left the potential's cell as it was.", "In our tests the cohesive energies of 22 transition metals missed by 0.4 eV per atom on average, and a compound carries its elements' errors in proportion.", "A label such as F1 counts that element's sites, in the structure's order.", "Our list of phases has no other structure of this formula, so none was compared.", "Its gap is called direct or indirect in the zone of the magnetic cell, which is twice as large as the crystal's primitive cell and folds its bands.", "r²SCAN can choose the wrong magnetic order, or give one to a crystal that really has none."], "caution": "Some of these results are doubtful; see the notes after them.", "structure": {"cell": {"a": 9.461, "b": 6.992, "c": 7.842, "beta": 116.26}, "sites": [["Ag", "2a", 0, 0, 0], ["Pd", "2c", 0, 0, 0.5], ["Zr", "4i", 0.4931, 0, 0.7638], ["F", "2d", 0, 0.5, 0.5], ["F", "4g", 0, 0.3361, 0], ["F", "4i", 0.2555, 0, 0.6539], ["F", "4i", 0.2767, 0, 0.1078], ["F", "8j", 0.0171, 0.2151, 0.3081]], "relaxed_in": "r²SCAN", "before_relaxation": {"source": "a measured one from the Crystallography Open Database", "space_group": "C2/m", "cell": {"a": 9.351, "b": 6.991, "c": 7.801, "beta": 115.73}, "sites": [["Ag", "2a", 0, 0, 0], ["Pd", "2c", 0, 0, 0.5], ["Zr", "4i", 0.4932, 0, 0.7637], ["F", "2d", 0, 0.5, 0.5], ["F", "4g", 0, 0.3369, 0], ["F", "4i", 0.2556, 0, 0.6543], ["F", "4i", 0.2777, 0, 0.1118], ["F", "8j", 0.0165, 0.2165, 0.3098]]}}, "values": {"formation_energy_eV_per_atom": -3.127, "energy_above_hull_meV_per_atom": 22, "cohesive_energy_eV_per_atom": 4.99, "band_gap_eV": 1.39, "gap_is_direct": true, "least_direct_gap_eV": 1.39, "density_g_per_cm3": 4.32, "volume_Å3_per_atom": 15.51, "magnetic_order": "antiferromagnetic", "kind_of_order_is_decided_in_this_method": true, "net_moment_μB_per_formula_unit": 0.0, "dimensions_of_bonding": 3, "is_polar": false, "nearest_neighbours_Å": {"Zr–F": 1.95, "Pd–F": 2.17, "Ag–F": 2.35}, "neighbours": {"Ag": "8 F (2 at 2.35, 2 at 2.37 and 4 at 2.79 Å) [AgF₈ hexagonal bipyramid]", "Pd": "6 F (2 at 2.17 and 4 at 2.18 Å) [PdF₆ octahedron]", "Zr": "7 F at 1.95 to 2.15 Å [ZrF₇ pentagonal bipyramid]", "F1": "2 Zr at 2.10 Å (180° apart)", "F2": "2 Zr at 2.15 Å and 1 Ag at 2.35 Å", "F3": "1 Zr at 2.02 Å and 1 Pd at 2.17 Å (Zr–F–Pd 173°)", "F4": "1 Zr at 1.95 Å and 1 Ag at 2.37 Å (Zr–F–Ag 171°)", "F5": "1 Zr at 2.06 Å, 1 Pd at 2.18 Å (Zr–F–Pd 148°) and 1 Ag at 2.79 Å"}, "shortest_distances_of_other_pairs_Å": {"Zr–Zr": 3.65, "Ag–Pd": 3.92, "Ag–Zr": 3.94}, "lowest_mixture_of_other_formulas": [{"formula": "Ag7Zr6F31", "space_group": "R-3", "share_of_atoms": 0.419, "formation_energy_eV_per_atom": -3.162, "structure_is_from": "the Materials Project"}, {"formula": "ZrF4", "space_group": "P2_1/c", "share_of_atoms": 0.381, "formation_energy_eV_per_atom": -4.045, "structure_is_from": "the Materials Project"}, {"formula": "PdF2", "space_group": "Pa-3", "share_of_atoms": 0.2, "formation_energy_eV_per_atom": -1.412, "structure_is_from": "the Materials Project"}], "energy_above_that_mixture_meV_per_atom": 22}, "measured": ["Measured at an unlisted temperature: a = 9.351 Å, b = 6.991 Å, c = 7.801 Å and β = 115.73° (Müller, Zeitschrift für anorganische und allgemeine Chemie, 1987; COD 1509317). The relaxed volume is 1.3% larger. In the measured cell, the relaxed fractional coordinates put every atom within 0.03 Å of its measured place.", "Measured: volume 15.31 Å³/atom (diffraction)."], "notes_on_the_results": {"notes": ["DFT reaches this structure both by itself and after a learned potential has taken the relaxation's first steps. No distortion of lower symmetry was looked for, except any that an order of spins or orbitals brings, so the crystal may be unstable against one.", "Through its 8 F, Ag shares edges with 2 Pd and 4 Zr, and corners with 2 Zr. Through its 6 F, Pd shares edges with 2 Ag, and corners with 6 Zr. Through its 7 F, Zr shares edges with 2 Ag and 1 Zr, and corners with 1 Ag, 3 Pd and 1 Zr.", "The formation energy is relative to fcc Ag, fcc Pd (ferromagnetic in r²SCAN, unlike the real metal; the moments lower that metal by about 10 meV per Pd atom), ω-Zr (lower in r²SCAN than its usual form) and F₂ molecules.", "The PdF₂ in the mixture lies 2 meV per atom below its usual form, which is in space group P4_2/mnm (COD 2310524).", "The relaxed crystal is itself among the listed phases, one from the Materials Project, and the Materials Project or the COD lists a sample in its space group.", "Without a U, the gap in r²SCAN of a compound with moments on an open d shell can be several times too narrow."]}, "run_times": {"relaxation_and_ground_state": ["r²SCAN single point, 8 runs (15 atoms): from 9 s (45 k-points, light settings) to 17 s (60 k-points, spin-polarised, light settings) on 4 vCPUs (AMD EPYC), summing to 1.8 min.", "r²SCAN single point, 8 runs (spin-polarised): from 10 s (30 atoms, 24 k-points, light settings) to 37 s (30 atoms, 96 k-points) on 16 vCPUs (AMD EPYC), summing to 2.1 min.", "r²SCAN relaxation, 2 runs (15 atoms, spin-polarised): 7 s (32 k-points, 5 steps) and 22 s (98 k-points, 8 steps) on 16 vCPUs.", "r²SCAN single point with band energies, 2 runs (30 atoms, 96 k-points, spin-polarised): 86 s (bands at 73 k-points) and 88 s (bands at 117 k-points) on 16 vCPUs (AMD EPYC).", "Together these used 95 vCPU-minutes."]}}